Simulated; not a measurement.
{"formula": "Sr2PdAu4Sn3", "space_group": "P-4m2", "property": "relaxed structure and formation energy", "method": {"name": "r²SCAN", "program": "our DFT code", "known_error": "On alloys and other crystals with few anions or none in our tests, it missed measured formation enthalpies by 0.05 eV per atom and volumes by 1.5% on average. Its competing phases and elements may have used any of our builds. Put on one zero, their energies agreed within 0.13 meV per atom in nine of ten, but about one magnetic run in fifty ended in another state."}, "notes": ["A learned potential took the relaxation's first steps, and DFT finished it. No distortion of lower symmetry was looked for, except any that an order of spins or orbitals brings, so the crystal may be unstable against one.", "The values with spin–orbit coupling rest on a further run, with no atom moved. All the others leave it out.", "The hull is built from a list of measured and predicted phases of these elements, in the same method. Most of those were relaxed by a learned potential and then loosely by DFT, which in a few left the potential's cell as it was.", "In our tests the cohesive energies of 22 transition metals missed by 0.4 eV per atom on average, and a compound carries its elements' errors in proportion.", "The states at the Fermi level are averaged over about 0.1 eV.", "A label such as Au1 counts that element's sites, in the structure's order.", "The formation energy is relative to fcc Sr (ferromagnetic in r²SCAN, unlike the real metal; the moments lower that metal by about 8 meV per Sr atom), fcc Pd (ferromagnetic in r²SCAN, unlike the real metal; the moments lower that metal by about 10 meV per Pd atom), fcc Au and grey Sn.", "Our list of phases has no other structure of this formula, so none was compared.", "r²SCAN puts grey tin, the reference for Sn, about 0.1 eV per atom too far below white tin, the metal (against the real difference in Mehl et al., arXiv:2010.07168). So a metal's formation energy can be about 0.1 eV too high for each Sn atom, as our fit to measured intermetallics also finds, with a wide scatter. That changes its energy above the hull only where elemental Sn is a competing phase."], "structure": {"cell": {"a": 4.585, "c": 11.426}, "sites": [["Sr", "2g", 0, 0.5, 0.243], ["Pd", "1a", 0, 0, 0], ["Au", "1c", 0.5, 0.5, 0.5], ["Au", "1d", 0, 0, 0.5], ["Au", "2g", 0, 0.5, 0.8653], ["Sn", "1b", 0.5, 0.5, 0], ["Sn", "2g", 0, 0.5, 0.6321]], "relaxed_in": "r²SCAN", "before_relaxation": {"source": "a calculated one from the Alexandria database", "space_group": "P-4m2", "cell": {"a": 4.643, "c": 11.448}, "sites": [["Sr", "2g", 0, 0.5, 0.2434], ["Pd", "1a", 0, 0, 0], ["Au", "1c", 0.5, 0.5, 0.5], ["Au", "1d", 0, 0, 0.5], ["Au", "2g", 0, 0.5, 0.8645], ["Sn", "1b", 0.5, 0.5, 0], ["Sn", "2g", 0, 0.5, 0.6309]]}}, "values": {"formation_energy_eV_per_atom": -0.569, "energy_above_hull_meV_per_atom": 62, "cohesive_energy_eV_per_atom": 3.68, "band_gap_eV": 0.0, "states_at_fermi_level_per_eV_per_atom": 0.41, "unenhanced_sommerfeld_coefficient_mJ_per_K2_per_mol_of_atoms": 0.98, "density_g_per_cm3": 9.85, "volume_Å3_per_atom": 24.02, "magnetic_order": "none", "formation_energy_with_spin_orbit_eV_per_atom": -0.577, "band_gap_with_spin_orbit_eV": 0.0, "states_at_fermi_level_with_spin_orbit_per_eV_per_atom": 0.42, "dimensions_of_bonding": 3, "is_polar": false, "nearest_neighbours_Å": {"Au–Sn": 2.66, "Pd–Au": 2.76, "Sr–Au": 3.47}, "neighbours": {"Sr": "8 Au (4 at 3.47 and 4 at 3.73 Å), 6 Sn (4 at 3.54 and 2 at 3.60 Å) and 2 Pd at 3.60 Å", "Pd": "4 Au at 2.76 Å, 4 Sn at 3.24 Å and 4 Sr at 3.60 Å [distorted cuboctahedron]", "Au1 and Au2": "4 Sn at 2.74 Å, 4 Au at 3.24 Å and 4 Sr at 3.73 Å", "Au3": "3 Sn (1 at 2.66 and 2 at 2.76 Å), 2 Pd at 2.76 Å and 4 Sr at 3.47 Å", "Sn1": "4 Au at 2.76 Å, 4 Pd at 3.24 Å and 4 Sr at 3.60 Å [distorted cuboctahedron]", "Sn2": "5 Au (1 at 2.66 and 4 at 2.74 Å) and 4 Sr at 3.54 Å"}, "lowest_mixture_of_other_formulas": [{"formula": "SrAu2Sn2", "space_group": "P4/nmm", "share_of_atoms": 0.5, "formation_energy_eV_per_atom": -0.585, "structure_is_from": "the Materials Project"}, {"formula": "SrAu2", "space_group": "Imma", "share_of_atoms": 0.3, "formation_energy_eV_per_atom": -0.793, "structure_is_from": "the Materials Project"}, {"formula": "PdSn", "space_group": "Pnma", "share_of_atoms": 0.2, "formation_energy_eV_per_atom": -0.503, "structure_is_from": "the Materials Project"}], "energy_above_that_mixture_meV_per_atom": 62}, "repeats": [{"of": "relaxation and ground state", "report": ["VASP relaxed Sr₂PdAu₄Sn₃ again in r²SCAN, from our DFT code's structure but with its own starting spins, with VASP's own PAW files and energies of the elements. Our DFT code's values are in brackets.", "It has space group P-4m2, with a = 4.596 Å (4.585 Å), c = 11.392 Å (11.426 Å), and no atom shifted by more than 0.008 Å within the cell.", "Formation energy: −0.569 eV per atom (−0.569).", "Volume: 24.07 Å³ per atom (24.02).", "Gap: 0.00 eV (0.00)."], "run_times": {"this_calculation": ["The learned potential PET-OMat, finite-difference Hessian to precondition DFT's relaxation, 2 runs (10 atoms): 11 to 12 s each on 4 vCPUs (AMD EPYC)."]}}], "notes_on_the_results": {"notes": ["No lower state came from starting with parallel spins."]}, "run_times": {"relaxation_and_ground_state": ["The learned potential PET-MAD, first guess at the structure, which DFT may not use (10 atoms): 12 s on 4 vCPUs (AMD EPYC).", "Our DFT code, r²SCAN single point, 5 runs (10 atoms): from 9 s (128 k-points, light settings) to 21 s (384 k-points) on 4 vCPUs (AMD EPYC), summing to 72 s.", "Our DFT code, r²SCAN relaxation (10 atoms, 192 k-points, 5 steps): 15 s on 16 vCPUs (AMD EPYC).", "Our DFT code, r²SCAN single point with band energies (10 atoms, 196 k-points, bands at 101 k-points): 27 s on 16 vCPUs (Intel Xeon).", "Our DFT code, r²SCAN single point with density of states (10 atoms, 147 k-points, 1,176-point k-mesh for the density of states): 13 s on 16 vCPUs (AMD EPYC).", "Our DFT code, r²SCAN+SOC single point with density of states (10 atoms, 147 k-points, 1,176-point k-mesh for the density of states): 79 s on 16 vCPUs (Intel Xeon).", "Together these used 41 vCPU-minutes."]}}